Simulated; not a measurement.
{"formula": "Na2SrPuO4", "space_group": "P2/m", "property": "magnetic ground state among collinear orders", "method": {"name": "r²SCAN", "program": "dft", "known_error": "On compounds of Ce, Yb and the actinides in our tests, it told rightly whether a magnet has a net moment or is an antiferromagnet in 29 of 41, and gave moments to 30 of 43 that have no magnetic order."}, "notes": ["The moments are spins alone, and a site's is that within a sphere whose radius is about 0.4 of its atom's shortest bond.", "A label such as O1 counts that element's sites, in the structure's order.", "The values with spin–orbit coupling rest on a further run, with no atom moved and the spins started along c. All the others leave it out. A small change in an actinide's spin doesn't show that the coupling matters little.", "A partly filled 5f shell has several states in r²SCAN, and a calculation can end in one that is up to 0.1 eV per atom above the lowest, with another gap and another ranking of the magnetic orders.", "The moments on plutonium are the spins alone, without the orbital moment, which opposes the spin and is usually as large or larger. The real moments on plutonium, and their order, may be quite different, or they may vanish.", "r²SCAN puts the filled 5f levels of plutonium too high and the empty ones too low, so the real gap may be much wider than r²SCAN's, as it was by 1.5 to 2 eV in our tests of three dioxides.", "With spin–orbit coupling a gap in r²SCAN is usually too narrow, so it needn't be nearer the real one than the gap without."], "caution": "Some of these results are doubtful; see the notes after them.", "structure": {"cell": {"a": 5.881, "b": 3.532, "c": 6.175, "beta": 110.87}, "sites": [["Na", "1a", 0, 0, 0], ["Na", "1f", 0, 0.5, 0.5], ["Sr", "1e", 0.5, 0.5, 0], ["Pu", "1g", 0.5, 0, 0.5], ["O", "2m", 0.2863, 0, 0.7212], ["O", "2n", 0.2783, 0.5, 0.2785]], "relaxed_in": "r²SCAN", "starting_structure": "a calculated one from the Alexandria database"}, "values": {"magnetic_order": "antiferromagnetic", "kind_of_order_is_decided_in_this_method": true, "net_moment_μB_per_formula_unit": 0.0, "site_moments_μB": {"Pu": [3.5, -3.5], "O1": [0.05, -0.05]}, "with_spin_orbit": {"sizes_of_spin_moments_μB": {"Pu": 3.35}}, "without_it_on_the_same_k_points": {"sizes_of_spin_moments_μB": {"Pu": 3.5}}, "list_of_orders": [{"order": "the ground state's order (spins opposed in all of the Pu–Pu pairs at 3.54 Å, all at 5.88 Å and all at 6.17 Å)", "energy_meV_per_magnetic_atom": -11.8}, {"order": "spins opposed in all of the Pu–Pu pairs at 3.54 Å, none at 5.88 Å and all at 6.17 Å", "energy_meV_per_magnetic_atom": -11.5}, {"order": "spins opposed in all of the Pu–Pu pairs at 3.54 Å, all at 5.88 Å and none at 6.17 Å", "energy_meV_per_magnetic_atom": -11.3}, {"order": "spins opposed in all of the Pu–Pu pairs at 3.54 Å, none at 5.88 Å and none at 6.17 Å", "energy_meV_per_magnetic_atom": -11.0}, {"order": "parallel spins", "energy_meV_per_magnetic_atom": 0}]}, "ground_state": {"method": "r²SCAN", "program": "dft", "energy_above_hull_meV_per_atom": 30}, "notes_on_the_results": {"notes": ["By their coarse meshes of k-points, the list's energies can be several meV off.", "Spins are opposed in all of the Pu–Pu pairs at 3.53 Å. The spins form alternating (1 1 −1) layers, 2.9 Å apart.", "This is the lowest state found from nine collinear starts. The list's distances and energies, per Pu, are from rougher runs with fewer k-points, on the structure relaxed from parallel spins. With the two compared states relaxed and with the full k-points, this state lies 12.1 meV per Pu below parallel spins. The list leaves out further states, from −5.3 up."]}}